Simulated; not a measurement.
{"formula": "Rb2VCl5", "space_group": "Fmm2", "property": "electric field gradients and quadrupole couplings", "method": {"name": "r²SCAN+U+rVV10 (U = 1 eV on V)", "program": "dft", "known_error": "In our tests on 74 crystals, none a known magnet or with a U, 83 quadrupole couplings lay typically 10% from the measured ones, but small ones can be far off, and in four salts with nearly degenerate d orbitals Fe's Mössbauer splittings were mostly 1.6 to 3 times too large."}, "notes": ["The gradients are for atoms at rest. Vzz is the tensor's principal value of largest size. A coupling is the size of eQVzz/h, for the isotope's tabulated quadrupole moment Q (Stone, IAEA, INDC(NDS)-0833, 2021). A site's number counts its element's sites in the structure's order.", "The gradients are those of the magnetic state, whose order, uneven filling of the orbitals or slight distortion can give a site a gradient or an asymmetry that the structure's symmetry forbids. Where it makes a site's atoms differ, the largest is given. An NQR line leaves out the hyperfine field of that order, which would split it.", "The remaining notes are on the crystal's structure and ground state.", "In our tests on five chlorides and bromides, the gap in r²SCAN with a U was up to 1.5 eV too narrow.", "r²SCAN+U+rVV10 can choose the wrong magnetic order, or give one to a crystal that really has none."], "caution": "Some of these results are doubtful; see the notes after them.", "values": {"sites": {"Rb": {"Vzz_1e21_V_per_m2": 1.74, "asymmetry": 0.0, "isotope": "87Rb", "quadrupole_coupling_size_MHz": 5.62, "highest_NQR_line_MHz": 2.81}, "V": {"Vzz_1e21_V_per_m2": -11.2, "asymmetry": 0.65, "isotope": "51V", "quadrupole_coupling_size_MHz": 14.1, "highest_NQR_line_MHz": 2.89}, "Cl1": {"Vzz_1e21_V_per_m2": -9.21, "asymmetry": 0.89, "Vzz_axis": "along b", "isotope": "35Cl", "quadrupole_coupling_size_MHz": 18.2, "highest_NQR_line_MHz": 10.2}, "Cl2": {"Vzz_1e21_V_per_m2": 6.98, "asymmetry": 0.36, "Vzz_axis": "towards a neighbouring V", "isotope": "35Cl", "quadrupole_coupling_size_MHz": 13.8, "highest_NQR_line_MHz": 7.04}, "Cl3": {"Vzz_1e21_V_per_m2": -8.05, "asymmetry": 0.79, "Vzz_axis": "along b", "isotope": "35Cl", "quadrupole_coupling_size_MHz": 15.9, "highest_NQR_line_MHz": 8.74}}}, "structure": {"cell": {"a": 10.192, "b": 10.597, "c": 9.04}, "sites": [["Rb", "8b", 0.25, 0.25, 0], ["V", "4a", 0, 0, 0.2107], ["Cl", "4a", 0, 0, 0.9664], ["Cl", "8c", 0, 0.2268, 0.2378], ["Cl", "8d", 0.2167, 0, 0.2811]], "relaxed_in": "r²SCAN+U+rVV10 (U = 1 eV on V)", "starting_structure": "a calculated one from the Alexandria database"}, "ground_state": {"method": "r²SCAN+U+rVV10", "program": "dft", "energy_above_hull_meV_per_atom": 69, "magnetic_order": "antiferromagnetic"}, "notes_on_the_results": {"notes": ["By Löwdin's projections, Cl1's p orbital along the axis of Vzz holds 1.93 electrons, and the two across it 1.76 each on average; Cl2's p orbital along the axis of Vzz holds 1.79 electrons, and the two across it 1.94 each on average; Cl3's p orbital along the axis of Vzz holds 1.94 electrons, and the two across it 1.81 each on average. These counts move charge from anions to cations, so they compare only between sites with like neighbours, and to about 0.03 electron. In our tests an imbalance of under 0.2 electron followed the gradient poorly.", "Where the asymmetry is near 1, Vzz's sign and axis say little.", "The remaining notes are on the crystal's structure and ground state.", "The crystal's relaxation moved far from the starting structure.", "The electrons with a U may settle in several states, and this is the lowest that a search found in this cell."]}, "run_times": {"this_property": ["r²SCAN+U+rVV10 single point with electric field gradients (16 atoms, 96 k-points, spin-polarised): 43 s on 16 vCPUs (Intel Xeon).", "r²SCAN+U+rVV10 single point (16 atoms, 96 k-points, spin-polarised): 41 s on 16 vCPUs (Intel Xeon).", "Together these used 22 vCPU-minutes."]}}